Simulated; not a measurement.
{"formula": "CaRuAs2", "space_group": "P4/nmm", "property": "orbital make-up of the electronic states", "method": {"name": "r²SCAN, with Löwdin's projections of the states", "program": "our DFT code", "known_error": "In our tests on 61 crystals, our DFT code and VASP agreed within 0.05 eV on a centre and 1 point on a share nine times in ten, but another choice of orbitals often changes a share by 10 to 60% of itself, and typically moves a centre by 0.1 eV, or by 0.3 for an early metal's d and 0.7 for a metal's p."}, "notes": ["Our DFT code projects the states on free atoms' orbitals, made orthogonal by Löwdin's method, and our own script averages over energy, so counts and shares are approximate.", "A shell's centre is the mean energy of the middle 80% of its filled states, over all its element's atoms, and its marks are the means around their 10% and 90% points. Its count includes its share of the bonds, so a formally empty shell has one too.", "Energies are from the Fermi level, and states are counted down to −12 eV, or −17 for As 4s and As 4p. A shell may have gaps between its marks, so its centre is a mean and needn't be a level. Weight in a distant band can pull a mark far out, and the centre too.", "Densities of states are of both spins, and are converged to about 5%, except beside narrow peaks and in dips. Those at the Fermi level are averaged over about 0.1 eV, so beside a steep edge they take in its tail.", "The rest of the states lies in shells that aren't named, such as most elements' outer s, or in no orbital, as between the atoms. Most metals' empty p shells aren't projected on, so their neighbours' counts and shares take in part of that weight.", "The empty d shell of Ca is projected on for the shares, and not for the counts.", "The d shell of Ca is wide enough to take in part of the neighbours' states, so its weight at the Fermi level can be too high."], "values": {"filled_shells": {"Ru 4d": {"electrons_per_atom": 7.6, "centre_eV": -2.49, "lower_mark_eV": -5.1, "upper_mark_eV": -0.6}, "As 4s": {"electrons_per_atom": 1.7, "centre_eV": -10.99, "lower_mark_eV": -12.3, "upper_mark_eV": -5.8}, "As 4p": {"electrons_per_atom": 3.7, "centre_eV": -3.21, "lower_mark_eV": -5.6, "upper_mark_eV": -0.9}}, "states_at_the_fermi_level_per_eV_per_atom": 0.37, "mean_states_per_eV_per_atom_in_ranges_from_the_fermi_level": {"−1.5 to 0 eV": 0.78, "−0.3 to 0 eV": 0.36, "0 to 0.3 eV": 0.32, "0 to 1.5 eV": 0.33}, "shares_at_the_fermi_level_percent": {"Ru 4d": 53, "As 4p": 31, "Ca 3d": 12, "As 4s": 1, "the rest": 3}, "states_at_the_fermi_level_per_eV_per_atom_of_its_element": {"Ca 3d": 0.18, "Ru 4d": 0.78, "As 4s": 0.009, "As 4p": 0.23}}, "structure": {"origin_choice": 2, "cell": {"a": 4.022, "c": 10.09}, "sites": [["Ca", "2c", 0.25, 0.25, 0.2713], ["Ru", "2a", 0.75, 0.25, 0], ["As", "2b", 0.75, 0.25, 0.5], ["As", "2c", 0.25, 0.25, 0.8656]], "relaxed_in": "r²SCAN", "starting_structure": "a calculated one from the Alexandria database"}, "ground_state": {"method": "r²SCAN", "program": "our DFT code", "energy_above_hull_meV_per_atom": 76, "magnetic_order": "none"}, "notes_on_the_results": {"notes": ["Within 1.5 eV of the Fermi level the density of states, per eV and atom and averaged over about 0.1 eV, is highest (1.01) at −1.40 eV. Within 1.5 eV of the Fermi level it is lowest (0.28) at +0.35 eV."]}, "run_times": {"this_property": ["Our DFT code, r²SCAN single point with density of states, 2 runs (8 atoms, 324 k-points, 1,792-point k-mesh for the density of states): 12 to 13 s each on 16 vCPUs (AMD EPYC).", "Of these, the runs added for the analysis of the shells (methods run: r²SCAN) used 3.5 vCPU-minutes.", "Of these, the runs added for the analysis of the Fermi level (methods run: r²SCAN) used 3.2 vCPU-minutes.", "A calculation may also rest on runs that weren't added for it."]}}